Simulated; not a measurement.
{"what": "Modifying a surface, as before an etch: added H, on bare Ru(10-10)", "coverage": "16 H atoms in the cell, which is 17.4 per nm², or 2 for each (1×1) cell of the unreconstructed face", "series": "The coverage changes, through 1, 2, 4, 6, 8, 12, 16 and 24 in the cell.", "method": "Plane-wave PAW DFT in our DFT code, with a smooth cutoff centred on 570 eV, a shifted 3×4 mesh, a dipole correction, and Gaussian smearing of 0.2 eV, extrapolated to zero. Slabs and gases were relaxed in r²SCAN+rVV10. RPBE and rev-vdW-DF2 are single points on the r²SCAN+rVV10 structures and lattice, and of those only rev-vdW-DF2 has dispersion. The cell keeps the untreated lattice, so a modified layer can be strained. Energies have no zero-point, thermal or spin–orbit terms, and none is a barrier. Each slab's energy had a search for lower electronic states, spin-polarised ones included. Each gas is the lowest of a few shapes, in each functional's own lowest spin, which needn't be the measured ground state.", "starting_surface": "Ru₆₄, over 91.7 Å². The slab was cut from the bulk crystal, with 8 atomic layers. The lowest 2 are held at the bulk's places.", "search": "Basin hopping with short anneals, on the learned potentials PET-MAD-XS and PET-MAD-S (1.6), which have no spin, tried 24,823 structures, with the added atoms on the surface, in its bonds and beneath it. The lowest structures with other added elements were also tried here, first on a learned potential. The surface's own atoms could move, but none was added or lost. A structure didn't count if a molecule had come off (but for a hydride that hydrogen bonds hold), if two like added atoms had bonded, if one lay among the held atoms, or if it stood over 6 Å above the starting top. DFT calculated 16 of them and relaxed 2, with PET-MAD-S choosing the optimiser's steps. The lowest in this cell needn't be the real surface's form, nor one that it can reach.", "known_errors": "This kind's check against measurements passed for structures, and missed for energies and levels. In r²SCAN+rVV10, 25 bond lengths of adatoms on metals, Si and Ge were off by a mean 1.3% (0.03 Å), and the commonest site was right in all 30 layers, though for I on Ni(100) the lowest structure was a rebuilt one, and not the measured overlayer. It overbound H, O, Cl and I on metals by a mean 12% of the bond to the free atom (0.41 eV in 14 cases, against a mark of 8%), and by 28% in the four with a halogen. On those 14, rev-vdW-DF2 erred by 12% and RPBE by 5%. They take the lowest calculated coverage, which can be below the measured one. In r²SCAN+rVV10, eight changes of a work function, ionisation energy or electron affinity were off by a mean 38% (0.51 eV, against a mark of 25%), and 11 of 12 measured signs were right. The largest error was 87% (2.6 eV), for O on diamond, where the search found a rebuilt layer that the real surface needn't have. Against nine measured enthalpies of reactions among main-group gases, the bare electronic energies were off by a mean 2% (0.16 eV) in r²SCAN+rVV10, 8% in RPBE, 5% in rev-vdW-DF2 and 2% in HSE06. Against four of tungsten's fluorides, which also lack spin–orbit coupling, r²SCAN+rVV10 overbound by a mean 7% (0.9 eV). Removal energies haven't been checked against measurements, and aren't etch rates. They can jump by several eV between coverages, with how well the hole heals. Of about 1,600 whose remaining atoms another calculation also reached, a fifth were over 10% lower with the rest in its lowest known form. RPBE's removal energies can be far below the others'. In one test each on Si, TiN and HfO₂, relaxing the slabs in RPBE at its own volume raised them by 1, 5 and 19% (up to 0.65 eV), which closed under a fifth of that difference. A second search, twice as hard and from another seed, ended over 0.05 eV a cell above or below the first in 3 of 78 plain overlayers, and in 33 of 76 rebuilt layers. Those 33 differed by a median 3% of the mean reaction energy (0.04 eV), and four by over 10%. On the same structures and one k-point, VASP differed from our DFT code by a mean 0.7% in both 173 reaction energies (0.01 eV) and 100 removal energies (0.03 eV).", "doubts": ["Some of these results are doubtful; see the notes after them."], "lowest_structure_in_r²SCAN+rVV10": "The added atoms lie on the surface, and break none of its back bonds.", "reaction_energies_eV (negative is downhill)": [{"reaction": "1/2 H₂(g) → H(surface)", "mean_from_the_starting_surface": {"r²SCAN+rVV10": -0.57, "RPBE": -0.33, "rev-vdW-DF2": -0.49}, "methods_on_its_sign": "they agree", "mean_from_12_to_16_in_the_cell": {"r²SCAN+rVV10": -0.43, "RPBE": -0.17, "rev-vdW-DF2": -0.33}}, {"reaction": "H(g) → H(surface)", "mean_from_the_starting_surface": {"r²SCAN+rVV10": -2.9, "RPBE": -2.62, "rev-vdW-DF2": -2.92}, "methods_on_its_sign": "they agree"}], "taking_off_an_atom": {"about": "The energy to take one atom of the surface into the gas, alone or with ligands from within 5 Å. PET-MAD-S ranked up to 12 unlike atoms that have enough within that reach, mostly with only their own and the nearest others, and DFT relaxed what the easiest of those left behind. That had no further search, so each value is an upper bound on its reaction's energy in this cell. A lone atom was taken from a modified site. Bonds and moves are net changes, since a like atom can drop into the hole. Only these products were tried.", "from_this_surface": [{"leaves_as": "Ru(g)", "its_unpaired_electrons_in_r²SCAN+rVV10": 4, "energy_eV": {"r²SCAN+rVV10": 7.87, "RPBE": 6.99, "rev-vdW-DF2": 8.26}, "methods_on_the_sign": "they agree", "bonds_cut": {"Ru–Ru": 8, "Ru–H": 4}, "atoms_tried": 2, "largest_move_of_the_rest_Å": 0.21, "doubts": ["Some of these results are doubtful; see the notes after them."], "notes_on_the_results": {"doubts": ["It's magnetic in r²SCAN+rVV10 (7.7 μB over all atoms) but hardly or not at all in RPBE, so that may be r²SCAN's known excess of magnetism."]}}], "from_the_starting_surface": [{"leaves_as": "Ru(g)", "its_unpaired_electrons_in_r²SCAN+rVV10": 4, "energy_eV": {"r²SCAN+rVV10": 7.91, "RPBE": 6.92, "rev-vdW-DF2": 8.22}, "methods_on_the_sign": "they agree", "bonds_cut": {"Ru–Ru": 8}, "atoms_tried": 3, "largest_move_of_the_rest_Å": 0.07, "doubts": ["Some of these results are doubtful; see the notes after them."], "notes_on_the_results": {"doubts": ["It's magnetic in r²SCAN+rVV10 (13.0 μB over all atoms) but hardly or not at all in RPBE, so that may be r²SCAN's known excess of magnetism.", "In r²SCAN+rVV10 the program warned of: unconfirmed state.", "In RPBE the program warned of: unconfirmed state.", "In rev-vdW-DF2 the program warned of: unconfirmed state."]}}]}, "the_modified_layer": {"about": "All in r²SCAN+rVV10, as means over each group. For the surface's own atoms, two numbers are the values before and after the modification. Bonds are judged by distance. A back bond joins two of the starting surface's atoms, other than H and terminal groups, and counts as broken once it's 25% longer or another atom has gone into it. ICOHP (more negative for a stronger covalent bond, and not a bond energy) and the bond order ICOBI come from our DFT code's own, still provisional projection, and compare only between bonds of the same elements. Bader's charges are left out where their basins are in doubt. Löwdin's depend on the projection, and show only trends.", "added_atoms": [{"atoms": "16 H, bonded to 3 Ru", "height_over_those_Å": 1.04, "Bader_charge_e": -0.22, "Löwdin_charge_e": -0.15, "H–Ru": {"length_Å": 1.882, "range_Å": [1.86, 1.92], "ICOHP_eV": -1.56, "ICOBI": 0.22}}], "lowest_and_highest_added_atom_over_the_starting_top_Å": [0.86, 0.87], "mean_distance_to_the_nearest_like_added_atom_Å": {"H": 2.06}, "the_surface's_atoms": [{"atoms": "8 Ru, bonded to 2 H of the added atoms", "rise_Å": -0.03, "Bader_charge_e": [-0.03, 0.15], "change_of_Löwdin_charge_e": 0.15, "back_bonds_an_atom": {"before": 10.0, "kept": 10.0}, "kept_back_bonds": {"to": "Ru", "length_Å": [2.642, 2.647], "ICOHP_eV": [-1.56, -1.48], "ICOBI": [0.337, 0.311]}}, {"atoms": "8 Ru, bonded to 4 H of the added atoms", "rise_Å": 0.1, "Bader_charge_e": [-0.04, 0.26], "change_of_Löwdin_charge_e": 0.16, "size_of_the_Hirshfeld_moment_μB": [0.75, 0.02], "back_bonds_an_atom": {"before": 8.0, "kept": 8.0}, "kept_back_bonds": {"to": "Ru", "length_Å": [2.627, 2.668], "ICOHP_eV": [-1.64, -1.33], "ICOBI": [0.386, 0.298]}}], "broken_back_bonds_in_the_cell": 0, "the_cell's_net_and_summed_absolute_moments_μB": {"before": [-0.0, 13.8], "after": [0.0, 7.3], "note": "6.5 of that last sum lies on the held atoms at the slab's back, and not in the modified layer."}}, "levels_eV": {"work_function_before_and_after": {"r²SCAN+rVV10": [4.86, 5.2], "RPBE": [4.57, 4.95], "rev-vdW-DF2": [5.01, 5.3]}, "its_change": {"r²SCAN+rVV10": 0.34, "RPBE": 0.38, "rev-vdW-DF2": 0.29}}, "other_structures": {"others_that_r²SCAN+rVV10_relaxed_to_within_0.01_to_0.2_eV_a_cell": 0, "some_with_other_sites_or_bonds (which needn't be the next lowest)": [{"r²SCAN+rVV10_energy_above_this_one_eV_a_cell": 0.8, "added_atoms": "14 H bonded to 3 Ru; 1 H bonded to 2 Ru; 1 H bonded to 6 Ru, with at least one of those over 0.6 Å above it. Broken bonds of the surface's own: 0."}]}, "structure": {"about": "Relaxed in r²SCAN+rVV10, in Cartesian Å, and without its 32 deepest atoms.", "cell": [[10.788, 0.0, 0.0], [0.0, 8.504, 0.0], [0.0, 0.0, 27.0]], "added": ["H 9.44 8.47 10.50", "H 4.05 2.16 10.50", "H 4.05 6.41 10.50", "H 4.05 8.47 10.50", "H 9.44 2.16 10.50", "H 1.35 2.16 10.50", "H 1.35 4.22 10.50", "H 9.44 6.41 10.50", "H 1.35 6.41 10.50", "H 1.35 8.47 10.50", "H 9.44 4.22 10.50", "H 4.05 4.22 10.50", "H 6.74 2.16 10.50", "H 6.74 8.47 10.50", "H 6.75 6.41 10.50", "H 6.74 4.22 10.50"], "others": ["Ru 0.00 7.44 9.74", "Ru 0.00 3.19 9.74", "Ru 5.39 3.19 9.74", "Ru 5.39 7.44 9.74", "Ru 2.70 3.19 9.74", "Ru 2.70 7.44 9.74", "Ru 8.09 3.19 9.74", "Ru 8.09 7.44 9.74", "Ru 1.35 1.06 8.93", "Ru 1.35 5.31 8.93", "Ru 6.74 1.06 8.93", "Ru 9.44 1.06 8.93", "Ru 4.05 1.06 8.93", "Ru 6.74 5.31 8.93", "Ru 9.44 5.31 8.93", "Ru 4.05 5.31 8.93", "Ru 1.35 7.44 7.42", "Ru 9.44 3.19 7.42", "Ru 1.35 3.19 7.42", "Ru 4.05 7.44 7.42", "Ru 6.74 3.19 7.42", "Ru 4.05 3.19 7.42", "Ru 6.74 7.44 7.42", "Ru 9.44 7.44 7.42", "Ru 5.39 1.06 6.65", "Ru 8.09 1.06 6.65", "Ru 0.00 1.06 6.65", "Ru 2.70 1.06 6.65", "Ru 5.39 5.31 6.65", "Ru 8.09 5.31 6.65", "Ru 0.00 5.31 6.65", "Ru 2.70 5.31 6.65"]}, "notes_on_the_results": {"doubts": ["It's magnetic in r²SCAN+rVV10 (7.3 μB over all atoms) but hardly or not at all in RPBE, so that may be r²SCAN's known excess of magnetism.", "Of the starting surface: It's magnetic in r²SCAN+rVV10 (13.8 μB over all atoms) but hardly or not at all in RPBE, so that may be r²SCAN's known excess of magnetism."]}, "run_times": ["r²SCAN+rVV10 relaxation of the starting surface in our DFT code, with other functionals' single points (64 atoms): 5,924 s on 16 vCPUs (AMD EPYC).", "r²SCAN+rVV10 relaxations of a gas in our DFT code, with other functionals' single points, 3 runs (1 to 2 atoms): 29 to 407 s each on 8 vCPUs (AMD EPYC).", "relaxations with the treatment undone, on the learned potential PET-MAD-S (1.6): 24 s on 32 vCPUs (Intel Xeon).", "r²SCAN+rVV10 relaxations of the surfaces that products leave behind, in our DFT code, with other functionals' single points, 2 runs (63 to 79 atoms): 2,002 to 2,457 s each on 32 vCPUs (AMD EPYC, Intel Xeon).", "basin hopping on the learned potentials PET-MAD-XS and PET-MAD-S (1.6), 2 runs (80 atoms): 2,045 to 2,283 s each on 16 vCPUs (Intel Xeon).", "r²SCAN+rVV10 relaxations of a coverage's candidates in our DFT code, with other functionals' single points (80 atoms): 7,642 s on 32 vCPUs (Intel Xeon).", "relaxations with a learned potential, and not DFT (80 atoms): 2 s on one shared H100."]}